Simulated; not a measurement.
{"formula": "Ti3FeNi2", "space_group": "P4/mmm", "property": "relaxed structure and formation energy", "method": {"name": "r²SCAN", "program": "dft", "known_error": "On magnetic metals in our tests, it missed measured formation enthalpies by 0.08 eV per atom and volumes by 2% on average. Its competing phases and elements may have used any of our builds. Put on one zero, their energies agreed within 0.13 meV per atom in nine of ten, but about one magnetic run in fifty ended in another state."}, "notes": ["A learned potential took the relaxation's first steps, and DFT finished it. No distortion of lower symmetry was looked for, except any that an order of spins or orbitals brings, so the crystal may be unstable against one.", "The hull is built from a list of measured and predicted phases of these elements, in the same method. Most of those were relaxed by a learned potential and then loosely by DFT, which in a few left the potential's cell as it was.", "In our tests the cohesive energies of 22 transition metals missed by 0.4 eV per atom on average, and a compound carries its elements' errors in proportion.", "The states at the Fermi level are averaged over about 0.1 eV.", "A label such as Ti1 counts that element's sites, in the structure's order.", "The formation energy is relative to ω-Ti (lower in r²SCAN than its usual form), ferromagnetic bcc Fe and ferromagnetic fcc Ni.", "Our list of phases has no other structure of this formula, so none was compared.", "r²SCAN puts the magnetic metals Cr, Fe and Co too low in energy beside many of their compounds, so one that has been made can seem unstable, most of all where that element is among its competing phases. In our tests, the formation energies of CoSb, Co₂P, Zr₂Co, HfCo₂, FeGe, FeSi and Cr₃Si lay about 0.1 to 0.2 eV per atom above measured ones, but those of Pt's alloys with Cr or Fe (CrPt₃, FePt, FePt₃ and Fe₃Pt) lay about as far below.", "r²SCAN can give a metal moments that are too large, or that the real one lacks, and can choose the wrong order."], "structure": {"cell": {"a": 2.944, "c": 9.217}, "sites": [["Ti", "1a", 0, 0, 0], ["Ti", "2g", 0, 0, 0.3396], ["Fe", "1d", 0.5, 0.5, 0.5], ["Ni", "2h", 0.5, 0.5, 0.1817]], "relaxed_in": "r²SCAN", "before_relaxation": {"source": "a calculated one from the Alexandria database", "space_group": "P4/mmm", "cell": {"a": 2.932, "c": 9.361}, "sites": [["Ti", "1a", 0, 0, 0], ["Ti", "2g", 0, 0, 0.3402], ["Fe", "1d", 0.5, 0.5, 0.5], ["Ni", "2h", 0.5, 0.5, 0.1813]]}}, "values": {"formation_energy_eV_per_atom": -0.304, "energy_above_hull_meV_per_atom": 39, "cohesive_energy_eV_per_atom": 4.97, "band_gap_eV": 0.0, "states_at_fermi_level_per_eV_per_atom": 0.8, "unenhanced_sommerfeld_coefficient_mJ_per_K2_per_mol_of_atoms": 1.88, "density_g_per_cm3": 6.59, "volume_Å3_per_atom": 13.32, "magnetic_order": "ferrimagnetic", "kind_of_order_is_decided_in_this_method": true, "net_moment_μB_per_formula_unit": 0.75, "dimensions_of_bonding": 3, "is_polar": false, "nearest_neighbours_Å": {"Ti–Ni": 2.54, "Ti–Fe": 2.55}, "neighbours": {"Ti1": "8 Ni at 2.67 Å and 6 Ti (4 at 2.94 and 2 at 3.13 Å)", "Ti2": "4 Ni at 2.54 Å, 4 Fe at 2.55 Å and 6 Ti (4 at 2.94, 1 at 2.96 and 1 at 3.13 Å)", "Fe": "8 Ti at 2.55 Å, 2 Ni at 2.93 Å and 4 Fe at 2.94 Å", "Ni": "8 Ti (4 at 2.54 and 4 at 2.67 Å), 1 Fe at 2.93 Å and 4 Ni at 2.94 Å"}, "lowest_mixture_of_other_formulas": [{"formula": "TiNi", "space_group": "Cmcm", "share_of_atoms": 0.667, "formation_energy_eV_per_atom": -0.4, "structure_is_from": "the Materials Project"}, {"formula": "TiFe", "space_group": "Pm-3m", "share_of_atoms": 0.333, "formation_energy_eV_per_atom": -0.228, "structure_is_from": "the Materials Project"}], "energy_above_that_mixture_meV_per_atom": 39}, "run_times": {"relaxation_and_ground_state": ["The learned potential PET-OMat, first guess at the structure, which DFT may not use (6 atoms): 9 s on 4 vCPUs (AMD EPYC).", "r²SCAN single point, 6 runs (spin-polarised): from 20 s (6 atoms, 128 k-points) to 2.2 min (6 atoms, 392 k-points, light settings) on 4 vCPUs (AMD EPYC), summing to 6.1 min.", "r²SCAN single point (24 atoms, 98 k-points, spin-polarised, light settings): 45 s on 16 vCPUs (AMD EPYC).", "r²SCAN relaxation, 7 runs (spin-polarised): from 12 s (6 atoms, 486 k-points, 5 steps) to 54 s (24 atoms, 132 k-points, 6 steps) on 16 vCPUs (AMD EPYC), summing to 2.9 min.", "r²SCAN single point, 14 runs: from 7 s (6 atoms, 392 k-points, light settings) to 84 s (12 atoms, 216 k-points, spin-polarised, light settings) on 4 vCPUs (AMD EPYC), summing to 6.7 min.", "r²SCAN single point, 4 runs (24 atoms, spin-polarised): from 13 s (98 k-points, light settings) to 1.7 min (280 k-points) on 16 vCPUs (AMD EPYC), summing to 4.2 min.", "r²SCAN single point with band energies (6 atoms, 1,152 k-points, bands at 247 k-points, spin-polarised): 16 s on 16 vCPUs (AMD EPYC).", "Together these used 3.0 vCPU-hours."]}}